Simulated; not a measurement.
{"formula": "La2WO6", "space_group": "P2_12_12_1", "property": "second-order optical susceptibility", "method": {"name": "r²SCAN perturbation theory to third order, for the electrons at low frequency with the ions held", "program": "The DFT code, with our own scripts for the figures over directions", "known_error": "In our tests on 17 crystals with gaps over 1.5 eV in r²SCAN, a main entry was typically 15% from the one measured with infrared light and at worst 3 times it, in NaNO₂, and small entries were far rougher."}, "notes": ["The response has local fields but no excitons, and keeps r²SCAN's own gap, which is about 3.8 eV on its k-mesh, though a mesh can miss the band edges.", "d is half of χ⁽²⁾, in Voigt's notation with x, y and z along a, b and c. Symmetry, and Kleinman's at low frequency, gives the entries that aren't listed, and all change sign in the inverted crystal.", "A powder's d is Kurtz and Perry's root mean square over orientations, which ignores phase matching. The largest d is a size, without its sign.", "Miller's ratio is the powder's d over the cube of the mean linear susceptibility.", "The values leave out spin–orbit coupling.", "The remaining notes are on the crystal's structure and ground state.", "A crystal with this formula and space group has been made, but this one began from another, predicted structure, and needn't have the same arrangement of atoms.", "In a wide-gap oxide of Ti, V, Nb, Ta, Mo or W, the gap in r²SCAN is typically 0 to 15% below the measured edge of absorption, by our tests."], "structure": {"cell": {"a": 5.473, "b": 9.418, "c": 10.378}, "sites": [["La", "4a", 0.0276, 0.1051, 0.4583], ["La", "4a", 0.0241, 0.2202, 0.8657], ["W", "4a", 0.0413, 0.4963, 0.3555], ["O", "4a", 0.0647, 0.8527, 0.0211], ["O", "4a", 0.1727, 0.9513, 0.2771], ["O", "4a", 0.1803, 0.6343, 0.2455], ["O", "4a", 0.2041, 0.6359, 0.8245], ["O", "4a", 0.2151, 0.1099, 0.0606], ["O", "4a", 0.2526, 0.5884, 0.4897]], "relaxed_in": "r²SCAN", "starting_structure": "a calculated one from the Alexandria database"}, "values": {"powder_d_pm_per_V": 0.07, "largest_d_with_pump_and_harmonic_polarised_alike_pm_per_V": 0.09, "light_polarised_for_that_d": "at θ = 55° from z and φ = 45° from x", "d_pm_per_V": {"d14": 0.08}, "refractive_indices_for_light_polarised": {"along a": 2.118, "along b": 2.085, "along c": 2.093}, "miller_ratio_pm_per_V": 0.002}, "ground_state": {"method": "r²SCAN", "program": "dft", "energy_above_hull_meV_per_atom": 0, "magnetic_order": "none"}, "run_times": {"this_property": ["r²SCAN DFPT Raman tensors and χ⁽²⁾ with their ground state (36 atoms, 12 k-points, 16-point k-mesh for the density and further k-points of its own for the field's response): 1.8 min on 16 vCPUs (AMD EPYC)."]}}